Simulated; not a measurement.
{"formula": "BaCaSi4", "space_group": "Pbam", "property": "orbital make-up of the electronic states", "method": {"name": "r²SCAN, with Löwdin's projections of the states", "program": "our DFT code", "known_error": "In our tests on 61 crystals, our DFT code and VASP agreed within 0.05 eV on a centre and 1 point on a share nine times in ten, but another choice of orbitals often changes a share by 10 to 60% of itself, and typically moves a centre by 0.1 eV, or by 0.3 for an early metal's d and 0.7 for a metal's p."}, "notes": ["Our DFT code projects the states on free atoms' orbitals, made orthogonal by Löwdin's method, and our own script averages over energy, so counts and shares are approximate.", "A shell's centre is the mean energy of the middle 80% of its filled states, over all its element's atoms, and its marks are the means around their 10% and 90% points. Its count includes its share of the bonds, so a formally empty shell has one too.", "Energies are from the Fermi level, and states are counted down to −17 eV. A shell may have gaps between its marks, so its centre is a mean and needn't be a level. Weight in a distant band can pull a mark far out, and the centre too.", "Densities of states are of both spins, and are converged to about 5%, except beside narrow peaks and in dips. Those at the Fermi level are averaged over about 0.1 eV, so beside a steep edge they take in its tail.", "The rest of the states lies in shells that aren't named, such as most elements' outer s, or in no orbital, as between the atoms. Most metals' empty p shells aren't projected on, so their neighbours' counts and shares take in part of that weight.", "The empty d shells of Ba and Ca are projected on for the shares, and not for the counts.", "The d shells of Ba and Ca are wide enough to take in part of the neighbours' states, so their weight at the Fermi level can be too high.", "These states are calculated without spin–orbit coupling, which would split Ba 5p."], "structure": {"cell": {"a": 8.029, "b": 15.123, "c": 4.693}, "sites": [["Ba", "4g", 0.1172, 0.1486, 0], ["Ca", "4g", 0.1263, 0.4109, 0], ["Si", "4h", 0.0377, 0.6957, 0.5], ["Si", "4h", 0.1226, 0.5448, 0.5], ["Si", "4h", 0.128, 0.9571, 0.5], ["Si", "4h", 0.2372, 0.8083, 0.5]], "relaxed_in": "r²SCAN", "starting_structure": "a calculated one from the Alexandria database"}, "values": {"filled_shells": {"Ba 5p": {"electrons_per_atom": 6.0, "centre_eV": -13.92, "lower_mark_eV": -14.1, "upper_mark_eV": -13.2}, "Si 3p": {"electrons_per_atom": 3.2, "centre_eV": -3.75, "lower_mark_eV": -8.5, "upper_mark_eV": -1.0}}, "states_at_the_fermi_level_per_eV_per_atom": 0.45, "mean_states_per_eV_per_atom_in_ranges_from_the_fermi_level": {"−1.5 to 0 eV": 0.36, "−0.3 to 0 eV": 0.47, "0 to 0.3 eV": 0.55, "0 to 1.5 eV": 0.49}, "shares_at_the_fermi_level_percent": {"Si 3p": 42, "Ba 5d": 19, "Ca 3d": 17, "the rest": 22}, "states_at_the_fermi_level_per_eV_per_atom_of_its_element": {"Ba 5d": 0.51, "Ca 3d": 0.47, "Si 3p": 0.29}}, "ground_state": {"method": "r²SCAN", "program": "our DFT code", "energy_above_hull_meV_per_atom": 102, "magnetic_order": "none"}, "notes_on_the_results": {"notes": ["Within 1.5 eV of the Fermi level the density of states, per eV and atom and averaged over about 0.1 eV, is highest (0.59) at +0.20 eV. Within 1.5 eV of the Fermi level it is lowest (0.24) at the lower end of that range."]}, "run_times": {"this_property": ["Our DFT code, r²SCAN single point with density of states, 2 runs (24 atoms, 120 k-points, 560-point k-mesh for the density of states): 58 to 60 s each on 16 vCPUs (AMD EPYC).", "Of these, the runs added for the analysis of the shells (methods run: r²SCAN) used 15 vCPU-minutes.", "Of these, the runs added for the analysis of the Fermi level (methods run: r²SCAN) used 16 vCPU-minutes.", "A calculation may also rest on runs that weren't added for it."]}}